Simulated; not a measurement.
{"fragment": "Cl", "formula": "Cl", "face": "Mo(111)", "about": "Part of a network of reactions for the thermal atomic layer deposition of Mo on itself. The slab was cut from the crystal at rev-vdW-DF2's lattice (a = 3.149 Å), and is 9.7 Å thick, with its lowest 50% of atoms held. In rev-vdW-DF2 its surface energy is 8% above that of the lowest face that was tried, (110). In rev-vdW-DF2's tests of this slab with Cl, CO and an adatom, a finer k-mesh than the energies' moved an energy of adsorption by up to 0.03 eV (1.5%), a wider cell (where the site was the same) by 0.010 eV (0.6%), and more held layers by 0.06 eV (3.7%), where the percentages are of those energies' mean size.", "method": "Plane-wave PAW DFT. rev-vdW-DF2 made the structures and vibrations, from starts that learned potentials proposed, and r²SCAN+rVV10, optB88-vdW and RPBE are single points on those structures. optB88-vdW is close kin to rev-vdW-DF2, so their agreement shows little, and RPBE has no dispersion, so it binds large fragments too weakly. A star marks what is adsorbed. Each fragment is alone in its cell on a clean face, where a film that grows is crowded and rough. Energies are electronic, with no zero-point energy unless they say so. The slab is Mo84, with its lowest 42 atoms held, in a cell of 1.20 nm² by 25 Å, with a dipole correction. Its k-mesh is 2×2 shifted for structures and 3×3 shifted for energies, which are extrapolated from a Gaussian smearing of 0.2 eV. Each energy had a search for lower electronic states. rev-vdW-DF2's also tested for a magnet, and the other methods have spin only where it found one. Free molecules and solids were relaxed in rev-vdW-DF2 too, in cells and meshes of their own, and each method has one cutoff for them and the slab. Atoms count as bonded within 1.22 times the sum of their covalent radii plus 0.1 Å, and hollows of different stacking aren't told apart. Wavenumbers are with the slab held still, so by the reduced mass the stretch of a bond to one of its atoms is too low, by up to about half where that atom is much the lighter.", "search": "The learned potential PET-MAD relaxed 32 starts, which were made by docking it at random sites. Another learned potential relaxed 48 more starts. DFT relaxed 2 of the proposed structures.", "known_errors": ["Against 9 binding energies of H, O and small molecules on Ru, Rh and Ir, derived from measurements, the mean absolute error was 0.33 eV (29% of the mean size) in rev-vdW-DF2, 0.49 (43%) in r²SCAN+rVV10, 0.33 (29%) in optB88-vdW and 0.29 (25%) in RPBE. In rev-vdW-DF2, all of them were too strong. RPBE's error is mostly that of NH₃ and two alkanes, which it binds too weakly or not at all. In rev-vdW-DF2, 7 differences between them of over 0.2 eV (0.61 on average) were 25% off, and 100% had the right sign. So rev-vdW-DF2 missed our pass mark (0.2 eV and 25%, with differences under 50% off and 85% right in sign). Trends between faces are barely tested. No measured case had a halogen, a precursor or a large ligand, or was on Mo or a compound.", "A random 75 early fragments were searched again, about three times as hard and from another seed. In rev-vdW-DF2 that found a state over 0.1 eV lower (3% of a mean formation energy) in 6 of them, by at most 0.8 eV. The larger ones among them had had about 50 to 65 starts on PET-MAD, where later ones have 112."], "adsorption_energy_eV": {"reaction": "Cl(g) → Cl*", "unpaired_electrons_in_the_gas": 1, "rev-vdW-DF2": -4.4, "r²SCAN+rVV10": -4.6, "optB88-vdW": -4.38, "RPBE": -3.9, "range": "0.70 eV, 16% of their mean size (0.22 eV without RPBE)", "signs": "agree"}, "formation_energy_eV": {"reaction": "HCl(g) → Cl* + 0.5 H2(g)", "rev-vdW-DF2": -2.13, "r²SCAN+rVV10": -2.33, "optB88-vdW": -2.18, "RPBE": -1.7, "range": "0.63 eV, 30% of their mean size (0.20 eV without RPBE)", "signs": "agree"}, "desorption": {"about": "Whole, by detailed balance with an ideal gas, assuming that every collision sticks with no barrier, on 15 sites a nm². It may react sooner. The adsorbate's atoms vibrate harmonically on a rigid slab, with imaginary modes and those under 50 cm⁻¹ raised to that, which understates the entropy of what is loosely bound.", "°C": [200, 300, 400], "rev-vdW-DF2_zero_point_change_on_adsorbing_eV": 0.02, "free_energy_of_adsorption_at_10_Pa_eV": {"rev-vdW-DF2": [-3.45, -3.25, -3.05], "r²SCAN+rVV10": [-3.64, -3.44, -3.25], "optB88-vdW": [-3.42, -3.23, -3.03], "RPBE": [-2.94, -2.75, -2.55]}, "log10_rate_constant_per_s": {"rev-vdW-DF2": [-32.6, -24.5, -18.8], "r²SCAN+rVV10": [-34.6, -26.2, -20.2], "optB88-vdW": [-32.3, -24.3, -18.6], "RPBE": [-27.2, -20.1, -15.0], "range": [7.4, 6.1, 5.2], "range_without_RPBE": [2.3, 1.9, 1.6]}}, "in_rev-vdW-DF2": {"bonded": "Cl to 3 Mo", "bonds_to_the_slab_Å": {"Cl1–Mo(s)": [2.49, 2.75, 2.75]}, "bader_charge_e": -0.63, "work_function_eV": {"clean": 4.27, "with_it": 4.32}, "d_band_centre_of_the_bonded_atoms_when_clean_eV": -0.13, "largest_move_of_a_slab_atom_Å": 0.1, "wavenumbers_cm-1": "56 81 237", "poses_and_their_eV_above_it_on_the_structures_mesh": [["Cl to 3 Mo", 0.0], ["Cl to 2 Mo", 0.0]], "structure_Å": "Cl1 0.00 0.00 1.65; Mo(s) -0.80 0.15 -0.71; Mo(s) 0.11 -2.24 0.06; Mo(s) 0.93 2.03 0.05"}, "run_times": ["a search for a fragment's poses with the learned potential PET-MAD (85 atoms): 55 s on 16 vCPUs (AMD EPYC).", "relaxations with a learned potential, and not DFT (85 atoms): 2 s on one shared H100.", "rev-vdW-DF2 relaxation of a slab, 3 runs (84 to 85 atoms): 71 to 89 s each on 16 vCPUs (AMD EPYC, Intel Xeon).", "rev-vdW-DF2 single point on a slab, with a search for lower electronic states, 4 runs (84 to 85 atoms): 55 to 929 s each on 16 vCPUs (AMD EPYC, Intel Xeon).", "r²SCAN+rVV10 single point on a slab, with a search for lower electronic states, 2 runs (84 to 85 atoms): 183 to 249 s each on 16 vCPUs (AMD EPYC).", "optB88-vdW single point on a slab, with a search for lower electronic states, 2 runs (84 to 85 atoms): 81 to 94 s each on 16 vCPUs (Intel Xeon).", "RPBE single point on a slab, with a search for lower electronic states, 2 runs (84 to 85 atoms): 56 to 168 s each on 16 vCPUs (AMD EPYC, Intel Xeon).", "rev-vdW-DF2 force constants of an adsorbate by finite differences in the DFT code (85 atoms): 177 s on 16 vCPUs (AMD EPYC)."]}